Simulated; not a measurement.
{"formula": "Ba2YGaS5", "space_group": "P-1", "property": "refractive index and optical absorption", "method": {"name": "r²SCAN+rVV10 by independent particles, moved to HSE06's gap, without excitons, local fields, phonons or spin–orbit coupling", "program": "dft", "known_error": "In our tests on 54 crystals with direct gaps over 1.2 eV, it missed the refractive index measured below the gap by 3% on average, while Abbe numbers were about a quarter too high, and absorption near the edge was often only half the measured."}, "notes": ["The onsets share the error of HSE06's gap. In our tests on 150 semiconductors to which it gave 1 to 4 eV, HSE06 missed the measured gap by 0.3 eV on average, and was up to about 1 eV too narrow in ionic ones.", "Coordinates of k are in the reciprocal axes of the conventional cell.", "The remaining notes are on the crystal's structure and ground state.", "The gap in r²SCAN+rVV10 is typically 20 to 30% too narrow, by our tests."], "structure": {"cell": {"a": 7.045, "b": 8.379, "c": 9.061, "alpha": 103.61, "beta": 103.15, "gamma": 107.5}, "sites": [["Ba", "2i", 0.1306, 0.4755, 0.2878], ["Ba", "2i", 0.1659, 0.9916, 0.2967], ["Y", "2i", 0.4964, 0.2293, 0.9976], ["Ga", "2i", 0.3047, 0.3712, 0.6876], ["S", "2i", -0.0052, 0.2429, 0.4949], ["S", "2i", 0.209, 0.9119, 0.9469], ["S", "2i", 0.2153, 0.4079, 0.9239], ["S", "2i", 0.4819, 0.6478, 0.6893], ["S", "2i", 0.4876, 0.1892, 0.6866]], "relaxed_in": "r²SCAN+rVV10", "starting_structure": "a guess, made by putting other elements into another crystal's structure, and relaxing or resizing it with learned potentials"}, "values": {"refractive_index_at_long_wavelengths": 2.25, "electronic_permittivity": 5.05, "refractive_index_at_589_nm": 2.34, "refractive_index_at_589_nm_by_polarisation": {"at 48° from c": 2.32, "at 32° from a": 2.33, "along b": 2.37}, "birefringence_at_long_wavelengths": 0.047, "birefringence_at_589_nm": 0.053, "abbe_number": 18, "onset_of_direct_absorption_at_1_per_μm_eV": 3.76, "onset_above_band_gap_eV": 0.79, "onset_of_direct_absorption_at_10_per_μm_eV": 4.34, "direct_absorption_at_589_nm_per_μm": 0, "efficiency_of_an_ideal_solar_cell_0.5_μm_thick_by_direct_absorption_percent": 0.6}, "ground_state": {"method": "r²SCAN+rVV10", "program": "dft", "energy_above_hull_meV_per_atom": 0, "magnetic_order": "none"}, "notes_on_the_results": {"notes": ["Every transition is moved up by 0.62 eV, which makes the least direct gap 3.25 eV, as in HSE06. The band gap in HSE06 is 2.98 eV, and without phonons nothing is absorbed between the two.", "The transition across r²SCAN+rVV10's least direct gap, at the zone-boundary point k = (0.5, 0, −0.5), is forbidden or nearly so: its Kane energy 2|p|²/m is under 0.01 eV. The first transition at that point whose mean Kane energy is 1 eV or more lies 0.73 eV higher.", "Direct absorption that is under 1 per μm, but can still matter in a thick piece, begins at the least direct gap of 3.25 eV.", "Some polarisation reaches 1 per μm at 3.69 eV, and at 3.92 eV all of them do, a spread of 0.23 eV. The first polarisation lies at 12° from b and the last at 16° from c, 83° apart.", "Up to 10 eV, the mean ε₂, smoothed, has a peak of 9.3 at 7.4 eV.", "Sunlight (AM1.5G) offers 2.0 mA/cm² above the band gap of 2.98 eV, of which a film 500 nm thick on a mirror, with no reflection at its front, absorbs 0.2 by direct transitions. With only the radiative loss of a perfect absorber with that gap, a film's efficiency would be 0.6%."]}, "run_times": {"this_property": ["HSE06 single point with band energies (18 atoms, 36 k-points, bands at 6 k-points): 32 s on 32 vCPUs (AMD EPYC).", "r²SCAN+rVV10 single point with independent-particle optics, 2 runs (18 atoms, 36 k-points): 21 s (1 k-point for the optics, 67 empty bands) and 3.9 min (115 empty bands) on 16 vCPUs (AMD EPYC).", "Together these used 85 vCPU-minutes."]}}